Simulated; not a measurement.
{"formula": "TiNbSn2Sb2", "space_group": "P4mm", "property": "Mössbauer parameters", "of": {"nucleus": "119Sn"}, "method": {"name": "r²SCAN", "program": "dft", "known_error": "In our tests its isomer shifts missed 27 measured ones by 0.12 mm/s on average, and its splittings were typically a quarter off, and too large for tin(II)."}, "notes": ["The parameters are for atoms at rest. Velocities are for the γ ray of 23.87 keV. The splitting has the sign of eQVzz, for the excited level's tabulated quadrupole moment Q of −132 mb (Stone, IAEA, INDC(NDS)-0833, 2021).", "The isomer shift is against CaSnO₃ or SnO₂, from the density at the nucleus by a straight line that is fitted to the measured shifts of 27 sites. How well it ranks similar crystals hasn't been tested.", "Spin–orbit coupling is left out, which can move the gradients at and beside Sn and Sb. In our tests it moved some heavy elements' by next to nothing, and Bi's in Bi₂Se₃ by over half.", "The remaining notes are on the crystal's structure and ground state.", "r²SCAN puts grey tin, the reference for Sn, about 0.1 eV per atom too far below white tin, the metal (against the real difference in Mehl et al., arXiv:2010.07168). So a metal's formation energy can be about 0.1 eV too high for each Sn atom, as our fit to measured intermetallics also finds, with a wide scatter. That changes its energy above the hull only where elemental Sn is a competing phase."], "structure": {"cell": {"a": 3.949, "c": 8.426}, "sites": [["Ti", "1a", 0, 0, 0], ["Nb", "1b", 0.5, 0.5, 0.4733], ["Sn", "2c", 0.5, 0, 0.7369], ["Sb", "1a", 0, 0, 0.3443], ["Sb", "1b", 0.5, 0.5, 0.1213]], "relaxed_in": "r²SCAN", "starting_structure": "a calculated one from the Open Quantum Materials Database"}, "values": {"sites": {"Sn": {"isomer_shift_mm_per_s": 1.8, "quadrupole_splitting_mm_per_s": 1.29, "Vzz_1e21_V_per_m2": -15.6, "asymmetry": 0.0, "Vzz_axis": "along c"}}}, "ground_state": {"method": "r²SCAN", "program": "dft", "energy_above_hull_meV_per_atom": 96, "magnetic_order": "none"}, "notes_on_the_results": {"notes": ["By Löwdin's projections, Sn's valence shell holds 1.29 s and 2.81 p electrons, of which the p orbital along the axis of Vzz holds 1.12 electrons, and the two across it 0.84 each on average. These counts move charge from anions to cations, so they compare only between sites with like neighbours, and to about 0.03 electron. In our tests such counts followed large changes of a gradient, but not always those of about 10%. In a few test crystals an s electron was worth about +3.6 mm/s of shift, and a p electron −0.4."]}, "run_times": {"this_property": ["r²SCAN single point with electric field gradients (6 atoms, 3,072 k-points): 19 s on 16 vCPUs (Intel Xeon).", "r²SCAN single point with electric field gradients (6 atoms, 1,440 k-points): 40 s on 4 vCPUs (Intel Xeon).", "r²SCAN single point (6 atoms, 648 k-points): 26 s on 4 vCPUs (Intel Xeon).", "Together these used 9.5 vCPU-minutes."]}}